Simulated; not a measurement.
{"formula": "Ba2Cd2Sb3", "space_group": "C2/m", "property": "surface energy and band edges", "of": {"face": "(0 0 1)", "termination": "Ba, with Sb at 0.74 Å beneath it as cut"}, "method": {"name": "r²SCAN+rVV10 on a slab, with HSE06 for the band edges that are marked so", "program": "dft", "known_error": "In our tests on ten faces, ionisation energies were on average 0.4 eV off in HSE06 and 0.8 in r²SCAN, and up to 1.1 and 1.7 too low (MgO), and seven faces' affinities 0.3 and 0.4 eV off on average, and up to 0.9 and 1.2; the surface energy is untested."}, "notes": ["The band edges given are the crystal's own.", "The surface stress is rough: in our test on one face of a metal, it went from 0.8 to 1.9 N/m with the mesh and the thickness.", "The cut breaks 13.7 Ba–Sb (3.61 Å) and 2.3 Sb–Sb (2.84 Å) bonds per nm², for the two new faces together.", "The slab is bare and stoichiometric. A learned potential (PET-OMat) chose its cut and starting positions, from which r²SCAN+rVV10 relaxed it, with its middle held. A reconstruction may have been missed.", "The values leave out spin–orbit coupling."], "caution": "Some of these results are doubtful; see the notes after them.", "structure": {"cell": {"a": 18.131, "b": 4.846, "c": 13.45, "beta": 126.84}, "sites": [["Ba", "4i", 0.1018, 0, 0.4439], ["Ba", "4i", 0.2359, 0, 0.8372], ["Cd", "4i", 0.0908, 0, 0.1529], ["Cd", "4i", 0.4581, 0, 0.1897], ["Sb", "4i", 0.1126, 0, 0.9572], ["Sb", "4i", 0.3454, 0, 0.6971], ["Sb", "4i", 0.4193, 0, 0.375]], "relaxed_in": "r²SCAN+rVV10", "starting_structure": "a measured one from the Crystallography Open Database", "slab": {"atoms": 28, "thickness_A": 21.5, "surface_cell": {"a": 4.85, "b": 9.38, "gamma": 105.0}}}, "values": {"surface_energy_J_per_m2": 0.72, "ionisation_energy_eV": 3.16, "electron_affinity_eV": 2.92, "ionisation_energy_hse06_eV": 3.28, "electron_affinity_hse06_eV": 2.77, "work_function_eV": 3.48, "gap_at_face_eV": 0.0, "tensile_surface_stress_averaged_over_directions_N_per_m": 0.2, "outer_atoms_move_out_from_slab_middle_A": {"Ba": -0.18}}, "ground_state": {"method": "r²SCAN+rVV10", "program": "dft", "energy_above_hull_meV_per_atom": 0, "magnetic_order": "none"}, "notes_on_the_results": {"notes": ["The face has states of its own at the Fermi level. Moments or a larger reconstruction could open a gap and lower the energy.", "In the slab's middle the Fermi level lies 0.3 eV under the crystal's gap. In a thick crystal, charge would pass between the face and the inside and bend the bands, so the ionisation energy and the affinity may be too low by about as much.", "HSE06 was run on a mesh that is coarse for a slab with no gap, so its band edges are less sure.", "Another cut of this face, which the learned potential puts about as low or lower, wasn't calculated to the end or failed a check.", "The remaining notes are on the crystal's structure and ground state.", "In r²SCAN+rVV10, a gap as narrow as this crystal's is often half the real one, or less."]}, "run_times": {"this_property": ["The learned potential PET-OMat, first guess at the structure, which DFT may not use (14 atoms): 9 s on 4 vCPUs (AMD EPYC).", "The learned potential PET-OMat, screening and relaxations of candidate slabs, 3 runs (at most 128 atoms): from 42 s (1 face) to 12 min (17 faces) on 16 vCPUs (AMD EPYC), summing to 14 min.", "r²SCAN+rVV10 relaxation in a fixed cell, 7 runs (cell with vacuum): from 22 s (14 atoms, 15 k-points, 5 steps) to 5.0 min (112 atoms, 4 k-points, 6 steps) on 16 vCPUs, summing to 12 min.", "r²SCAN+rVV10 single point, 15 runs: from 11 s (14 atoms, 72 k-points) to 3.0 min (28 atoms, 72 k-points, cell with vacuum) on 16 vCPUs, summing to 15 min.", "r²SCAN+rVV10 single point with band energies, 2 runs (bands at 14 k-points, cell with vacuum): 5.2 min (70 atoms, 9 k-points) and 6.7 min (112 atoms, 6 k-points) on 16 vCPUs.", "r²SCAN+rVV10 single point with band energies, 2 runs (14 atoms, bands at 1 k-point): 25 s (36 k-points) and 30 s (48 k-points) on 4 vCPUs (Intel Xeon).", "HSE06 single point with band energies (14 atoms, 36 k-points, bands at 4 k-points): 77 s on 32 vCPUs (Intel Xeon).", "HSE06 single point with band energies, 2 runs (14 atoms, 36 k-points): 51 s (bands at 10 k-points) and 59 s (bands at 11 k-points) on 32 vCPUs (AMD EPYC).", "HSE06 single point, 3 runs (cell with vacuum): from 51 s (14 atoms, 15 k-points) to 10 min (70 atoms, 4 k-points) on 16 vCPUs (Intel Xeon), summing to 14 min.", "Together these used 20 vCPU-hours.", "These runs were for 4 cuts of its faces together."]}}